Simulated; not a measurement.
{"material": "amorphous Ti₀.₆Al₀.₄O₁.₈ on SiGe", "family": "amorphous insulators on silicon, germanium and other cubic channels", "design": {"channel": "SiGe", "host": "Ti", "guest": "Al", "share": 0.4, "nitrogen": 0}, "what": "one cell of amorphous Ti₀.₆Al₀.₄O₁.₈", "formula": "Al16Ti24O72", "method": "Quenched from the melt with the learned potential PET-MAD, which also gave the vibrations, and relaxed with its cell in r²SCAN (our DFT code). The gap with vibrations is from one snapshot, so its difference from the gap at rest is noisy. A gap is at Γ. It passes over one filled level for every 20 anions, and up to as many empty ones that are spread over fewer than ten atoms. The optical permittivity is from r²SCAN in VASP.", "check_against_measurements": {"summary": "This method failed its check, against internal photoemission from one group on 12 channels and photoemission from seven groups on silicon. Between channels, a change in the insulator's conduction edge over the channel's valence edge was 0.68 eV off (root mean square), where 0.5 was allowed and predicting no change gives 0.70. A change of insulator was 0.69 eV off for electrons, against 0.64, and 0.87 for holes, against 0.92. Without silica, both were about twice as far off as predicting no change. Against internal photoemission, the conduction edges of insulators other than silica lay 0.5 eV too low on silicon, on average, and 0.5 eV too high on germanium. Barriers for holes were 0.7 eV too high on average, and Al₂O₃'s and HfO₂'s on silicon 0.9 to 2.3 eV too high. Nine of the alloy channels weren't compared, SiGe among them. The channel's gap, which the barrier for electrons subtracts, is unchecked, as are the density, the permittivity and the bonds.", "properties": {}}, "caveats": ["By our own rule, a cell is partly crystallised if its cations' strongest Bragg peak is over half a perfect crystal's. Glassy ones have 0.15 to 0.4 of it, and some lie between.", "The hybrid's gaps of these glasses can miss those of real films by about 2 eV either way. Silica's is 9.9 eV against a measured 8.9 (Afanas'ev and Stesmans, 2000)."], "quench_ps": 14.4, "partly_crystallised": false, "density_g_cm3": 3.035, "optical_permittivity_zz": 3.498, "gap_ev": {"r2scan": 3.337, "hse06": 4.586, "dielectric_dependent_pbe0": 5.718, "dielectric_dependent_pbe0_with_vibrations": 5.742}, "cations": {"Al": {"anions_around": 4.188, "median_bond_angstrom": 1.776}, "Ti": {"anions_around": 5.0, "median_bond_angstrom": 1.902}}, "largest_force_left_ev_angstrom": 0.048, "structure_from_learned_potential": {"lattice_angstrom": [[11.451, 0.0, 0.0], [0.0, 11.451, 0.0], [0.0, 0.0, 11.451]], "sites_fractional": [["O", 0.4495, 0.4962, 0.771], ["O", 0.8367, 0.88, 0.349], ["O", 0.3026, 0.3962, 0.2133], ["Ti", 0.7895, 0.8534, 0.9276], ["Al", 0.7807, 0.1226, 0.8659], ["O", 0.9571, 0.7001, 0.4017], ["O", 0.7005, 0.0052, 0.9406], ["Ti", 0.4008, 0.7248, 0.0732], ["Al", 0.3167, 0.211, 0.5352], ["O", 0.5626, 0.2719, 0.7723], ["Al", 0.1645, 0.8033, 0.9373], ["O", 0.3893, 0.6414, 0.2336], ["O", 0.0951, 0.5526, 0.1706], ["Al", 0.2124, 0.5733, 0.5325], ["Al", 0.6361, 0.8078, 0.6772], ["Al", 0.782, 0.0227, 0.5999], ["Ti", 0.1816, 0.8318, 0.6528], ["O", 0.2996, 0.1114, 0.4031], ["Ti", 0.4915, 0.5519, 0.6003], ["O", 0.017, 0.063, 0.1665], ["O", 0.4545, 0.1268, 0.5688], ["O", 0.5608, 0.6403, 0.044], ["Ti", 0.977, 0.1818, 0.2523], ["Ti", 0.5315, 0.9487, 0.9073], ["O", 0.9064, 0.8862, 0.8182], ["O", 0.9286, 0.1176, 0.8776], ["O", 0.0619, 0.5392, 0.5834], ["Al", 0.4638, 0.1706, 0.7197], ["O", 0.6643, 0.5105, 0.8596], ["O", 0.7587, 0.6724, 0.2245], ["O", 0.7384, 0.0464, 0.1756], ["O", 0.4319, 0.8406, 0.9664], ["O", 0.7846, 0.6888, 0.9741], ["O", 0.1218, 0.2679, 0.2787], ["O", 0.2389, 0.7617, 0.0744], ["Ti", 0.2851, 0.237, 0.3005], ["Ti", 0.5211, 0.0009, 0.4908], ["O", 0.864, 0.8967, 0.0495], ["O", 0.3617, 0.5975, 0.9758], ["O", 0.2187, 0.5306, 0.3833], ["O", 0.9966, 0.4526, 0.3673], ["Al", 0.654, 0.1159, 0.0717], ["O", 0.2975, 0.9745, 0.2318], ["O", 0.009, 0.3087, 0.696], ["O", 0.7425, 0.4712, 0.0858], ["O", 0.1623, 0.1901, 0.5576], ["Ti", 0.8664, 0.2469, 0.6634], ["Ti", 0.4715, 0.3311, 0.1481], ["O", 0.6847, 0.0434, 0.4839], ["O", 0.7053, 0.217, 0.9646], ["Ti", 0.4744, 0.7496, 0.3488], ["O", 0.4654, 0.0481, 0.8112], ["O", 0.409, 0.8779, 0.4205], ["O", 0.891, 0.2821, 0.1673], ["O", 0.5732, 0.6742, 0.645], ["Al", 0.7054, 0.6189, 0.0918], ["Al", 0.7258, 0.4365, 0.4773], ["O", 0.1774, 0.8012, 0.3641], ["Al", 0.8979, 0.8023, 0.6869], ["O", 0.3446, 0.2659, 0.6871], ["O", 0.3967, 0.1909, 0.191], ["Ti", 0.1226, 0.4471, 0.2787], ["O", 0.7326, 0.3927, 0.3323], ["O", 0.1931, 0.4432, 0.7936], ["O", 0.6248, 0.7616, 0.3959], ["O", 0.5914, 0.448, 0.5492], ["O", 0.7927, 0.3216, 0.7902], ["O", 0.3238, 0.49, 0.5944], ["O", 0.3421, 0.3212, 0.4231], ["O", 0.5005, 0.3866, 0.9933], ["Ti", 0.7793, 0.7207, 0.3663], ["Ti", 0.7514, 0.0219, 0.326], ["Ti", 0.4506, 0.994, 0.2021], ["Ti", 0.0876, 0.0597, 0.5704], ["O", 0.1023, 0.0049, 0.7222], ["O", 0.6158, 0.2503, 0.158], ["Al", 0.0175, 0.0032, 0.8461], ["Ti", 0.0527, 0.4523, 0.7335], ["O", 0.2221, 0.8039, 0.8004], ["Al", 0.3253, 0.4133, 0.7264], ["O", 0.7999, 0.5752, 0.4736], ["Al", 0.0054, 0.9329, 0.0925], ["O", 0.2326, 0.9562, 0.5561], ["O", 0.7462, 0.114, 0.716], ["O", 0.9211, 0.0931, 0.586], ["Al", 0.0991, 0.6905, 0.1121], ["Ti", 0.3815, 0.5067, 0.3171], ["O", 0.7749, 0.8688, 0.6211], ["Ti", 0.7491, 0.3516, 0.1876], ["O", 0.2443, 0.7123, 0.5774], ["O", 0.5146, 0.4381, 0.2531], ["O", 0.0748, 0.9907, 0.4049], ["O", 0.0951, 0.9429, 0.9662], ["O", 0.5459, 0.9124, 0.6115], ["O", 0.8639, 0.1289, 0.3527], ["O", 0.0252, 0.8103, 0.6106], ["Ti", 0.0262, 0.8387, 0.353], ["O", 0.6361, 0.8364, 0.8301], ["O", 0.0337, 0.8146, 0.1904], ["O", 0.446, 0.6069, 0.44], ["Ti", 0.8109, 0.5814, 0.852], ["Ti", 0.493, 0.5339, 0.9277], ["Al", 0.955, 0.559, 0.4667], ["O", 0.5544, 0.0257, 0.319], ["O", 0.4829, 0.8297, 0.1973], ["O", 0.0486, 0.7116, 0.9722], ["Ti", 0.2482, 0.9459, 0.3872], ["O", 0.8159, 0.3375, 0.5523], ["O", 0.82, 0.6786, 0.7327], ["O", 0.5184, 0.0385, 0.0573], ["O", 0.947, 0.506, 0.839], ["Ti", 0.6582, 0.3414, 0.8659]]}, "structure_after_r2scan": {"lattice_angstrom": [[11.277, -0.088, 0.012], [-0.088, 11.372, 0.096], [0.012, 0.096, 11.661]], "sites_fractional": [["O", 0.4492, 0.4951, 0.7732], ["O", 0.8369, 0.8804, 0.3464], ["O", 0.3023, 0.3961, 0.2173], ["Ti", 0.789, 0.8603, 0.9268], ["Al", 0.7818, 0.1351, 0.8602], ["O", 0.957, 0.7026, 0.4018], ["O", 0.699, 0.011, 0.9395], ["Ti", 0.4016, 0.7227, 0.0766], ["Al", 0.3228, 0.2133, 0.5336], ["O", 0.5574, 0.2696, 0.7804], ["Al", 0.1649, 0.8009, 0.9354], ["O", 0.3892, 0.64, 0.2355], ["O", 0.0922, 0.5528, 0.1758], ["Al", 0.2123, 0.5727, 0.5326], ["Al", 0.629, 0.8115, 0.6786], ["Al", 0.7792, 0.019, 0.5978], ["Ti", 0.1857, 0.8293, 0.6535], ["O", 0.3115, 0.1114, 0.4048], ["Ti", 0.4898, 0.5523, 0.5987], ["O", 0.0231, 0.064, 0.1665], ["O", 0.4609, 0.1319, 0.5702], ["O", 0.559, 0.6384, 0.0457], ["Ti", 0.9776, 0.1809, 0.2511], ["Ti", 0.5307, 0.9513, 0.9075], ["O", 0.9074, 0.887, 0.8166], ["O", 0.931, 0.1183, 0.8747], ["O", 0.0599, 0.5404, 0.5841], ["Al", 0.4625, 0.1681, 0.7192], ["O", 0.6724, 0.509, 0.8622], ["O", 0.7545, 0.6744, 0.2264], ["O", 0.7394, 0.0455, 0.1747], ["O", 0.4344, 0.8382, 0.9695], ["O", 0.7823, 0.6962, 0.9769], ["O", 0.121, 0.2678, 0.2867], ["O", 0.2381, 0.7604, 0.0725], ["Ti", 0.2872, 0.2374, 0.3023], ["Ti", 0.5173, 0.004, 0.4881], ["O", 0.867, 0.9051, 0.0441], ["O", 0.3577, 0.5944, 0.9779], ["O", 0.2181, 0.5292, 0.3867], ["O", 0.9916, 0.4531, 0.3727], ["Al", 0.6562, 0.1164, 0.0709], ["O", 0.2931, 0.9785, 0.2332], ["O", 0.0091, 0.3086, 0.6903], ["O", 0.7476, 0.4761, 0.0901], ["O", 0.1651, 0.1899, 0.5506], ["Ti", 0.8661, 0.2416, 0.6578], ["Ti", 0.4749, 0.3333, 0.1481], ["O", 0.6841, 0.0413, 0.4815], ["O", 0.7075, 0.2215, 0.9679], ["Ti", 0.4713, 0.7507, 0.3471], ["O", 0.4586, 0.0442, 0.8095], ["O", 0.407, 0.8775, 0.4181], ["O", 0.8961, 0.2856, 0.167], ["O", 0.5734, 0.6742, 0.646], ["Al", 0.7057, 0.6225, 0.0941], ["Al", 0.7219, 0.4339, 0.4751], ["O", 0.1769, 0.8006, 0.3604], ["Al", 0.8979, 0.8017, 0.6899], ["O", 0.343, 0.2636, 0.6853], ["O", 0.3967, 0.1919, 0.1926], ["Ti", 0.1186, 0.4477, 0.2849], ["O", 0.732, 0.3904, 0.3335], ["O", 0.1909, 0.4405, 0.793], ["O", 0.6232, 0.766, 0.3952], ["O", 0.587, 0.4459, 0.548], ["O", 0.7921, 0.3022, 0.7902], ["O", 0.3223, 0.4871, 0.5959], ["O", 0.3487, 0.3241, 0.421], ["O", 0.5014, 0.3871, 0.9947], ["Ti", 0.7767, 0.7203, 0.3659], ["Ti", 0.7479, 0.0205, 0.3236], ["Ti", 0.4486, 0.998, 0.2015], ["Ti", 0.0894, 0.0578, 0.57], ["O", 0.1057, 0.0091, 0.7206], ["O", 0.6187, 0.2509, 0.1587], ["Al", 0.0203, 0.0048, 0.8434], ["Ti", 0.0491, 0.4521, 0.7341], ["O", 0.2237, 0.8027, 0.8006], ["Al", 0.3243, 0.4101, 0.7271], ["O", 0.7961, 0.5749, 0.4723], ["Al", 0.0103, 0.9375, 0.0887], ["O", 0.2336, 0.956, 0.5543], ["O", 0.7444, 0.1058, 0.7139], ["O", 0.9202, 0.0912, 0.5823], ["Al", 0.0958, 0.6888, 0.1101], ["Ti", 0.3842, 0.5027, 0.3197], ["O", 0.7728, 0.8645, 0.6224], ["Ti", 0.7526, 0.3543, 0.1904], ["O", 0.2492, 0.7111, 0.5786], ["O", 0.5188, 0.441, 0.25], ["O", 0.0755, 0.99, 0.4029], ["O", 0.0989, 0.9428, 0.9623], ["O", 0.5394, 0.9132, 0.6076], ["O", 0.8629, 0.1294, 0.3509], ["O", 0.0277, 0.8103, 0.6151], ["Ti", 0.0245, 0.8405, 0.3442], ["O", 0.6338, 0.8414, 0.8276], ["O", 0.0325, 0.8148, 0.1845], ["O", 0.4454, 0.6062, 0.4396], ["Ti", 0.82, 0.5837, 0.863], ["Ti", 0.4894, 0.5352, 0.9277], ["Al", 0.9536, 0.5612, 0.4688], ["O", 0.5551, 0.027, 0.3175], ["O", 0.4795, 0.8325, 0.1971], ["O", 0.047, 0.7056, 0.9705], ["Ti", 0.2465, 0.9464, 0.3872], ["O", 0.809, 0.3341, 0.5525], ["O", 0.8308, 0.6714, 0.738], ["O", 0.5162, 0.0411, 0.0571], ["O", 0.9452, 0.4906, 0.8466], ["Ti", 0.6588, 0.3412, 0.8667]]}, "run_times": ["r²SCAN and HSE06 on the channel's crystal in our DFT code (8 atoms): 40 s on 16 vCPUs (AMD EPYC).", "melt, quench and vibrations of the glass with PET-MAD, 6 runs (112 atoms): 2,667 to 2,996 s each on 4 vCPUs (AMD EPYC).", "r²SCAN relaxation of the glass in our DFT code, 6 runs (112 atoms): 187 to 575 s each on 16 vCPUs (AMD EPYC, Intel Xeon).", "levels of the glass in our DFT code, once with HSE06 and twice with dielectric-dependent PBE0, 6 runs (112 atoms): 313 to 1,207 s each on 16 vCPUs (AMD EPYC, Intel Xeon).", "melt and quench of the insulator on the channel with PET-MAD, 10 runs (230 atoms): 1,176 to 1,997 s each on 16 vCPUs (AMD EPYC).", "r²SCAN relaxation of the stack in our DFT code, 10 runs (230 atoms): 217 to 369 s each on 16 vCPUs (AMD EPYC, Intel Xeon)."]}